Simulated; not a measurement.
{"formula": "Yb2Ni12P7", "space_group": "P-6", "property": "sound speeds, the Debye temperature, and rough estimates of the thermal conductivity", "method": {"name": "Christoffel's equation for sound, starting from the crystal as relaxed in rVV10", "program": "VASP 6.6.1", "in_general": "The elastic constants, from strained cells in the ground state's own method, give the speeds and the Debye temperature. Cahill's model gives the conductivity of a glass, and Slack's formula a rough one for the crystal, with no scattering calculated and the anharmonicity guessed from Poisson's ratio. In our test on 51 measured crystals, with r²SCAN's elastic constants, Slack's was typically off by a factor of 2.6, either way. The ground state's own program gives the stresses. Our own scripts fit the elastic constants to them, and apply the published formulas."}, "caution": "Some of these results are doubtful; see the notes after them.", "structure": {"cell": {"a": 9.13, "c": 3.699}, "sites": [["Yb", "1a", 0, 0, 0], ["Yb", "1d", "1/3", "2/3", 0.5], ["Ni", "3j", 0.0982, 0.3928, 0], ["Ni", "3j", 0.3919, 0.2141, 0], ["Ni", "3k", 0.0488, 0.7632, 0.5], ["Ni", "3k", 0.544, 0.1211, 0.5], ["P", "1e", "2/3", "1/3", 0], ["P", "3j", 0.0783, 0.6296, 0], ["P", "3k", 0.26, 0.0396, 0.5]], "relaxed_in": "rVV10", "starting_structure": "a calculated one from the Materials Project"}, "values": {"longitudinal_sound_speed_of_a_polycrystal_in_km/s": null, "shear_sound_speed_of_a_polycrystal_in_km/s": null, "Debye_mean_of_the_sound_speeds_in_km/s": null, "highest_sound_speed_in_any_direction_in_km/s": null, "lowest_sound_speed_in_any_direction_in_km/s": null, "acoustic_impedance_of_a_polycrystal_in_MRayl": null, "Debye_temperature_from_the_elastic_constants_in_K": null, "least_lattice_thermal_conductivity_at_300_K_by_Cahill's_model_in_W/(m_K)": null, "lattice_thermal_conductivity_at_300_K_by_Slack's_formula_in_W/(m_K)": null}, "notes_on_the_results": {"notes": ["Sound, from the elastic constants by VASP's rVV10: not settled, since a strained cell's calculation failed."]}, "run_times": {"this_calculation": ["The learned potential PET-OMat, finite-difference Hessian to precondition DFT's relaxation, 3 runs (21 atoms): 11 to 16 s each on 4 vCPUs (AMD EPYC), summing to 38 s.", "VASP, rVV10 relaxation in a fixed cell for the elastic constants, 2 runs (21 atoms, 540 k-points): 2.1 h (9 steps) and 4.2 h (6 steps) on 32 vCPUs.", "VASP, rVV10 relaxation in a fixed cell for the elastic constants, unfinished (21 atoms, 540 k-points): 5.0 h on 32 vCPUs (Intel Xeon).", "Together these used 362 vCPU-hours."]}}